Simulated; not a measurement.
{"reaction": "Ti(NHMe)(OMe)3 → TiH(OMe)3 + HN=CH2", "what": "β-Hydride elimination from NHMe in trimethoxo(methylamido)titanium, in the gas", "ligands": {"NHMe": "methylamido", "OMe": "methoxo"}, "about": "Each species is calculated as one uncharged molecule in vacuum, in its lowest form found, whatever its form in a real solid, liquid or vapour. Molecules are chosen to fill series, and some have never been made.", "series": ["β-Hydride elimination from NHMe in M(NHMe)(OMe)3, in the gas", "β-Hydride elimination from X in Ti(OMe)3X, in the gas", "β-Hydride elimination from NHMe in Ti(NHMe)Z3, in the gas"], "method": {"program": "The DFT code, in Gaussian basis sets, with all electrons and scalar relativity (X2C).", "structures": "Shapes, conformers and spins were searched with the learned potential OrbMol-v2. The lowest few of each spin were then relaxed in PBE0-D3(BJ), which also gave the harmonic vibrations. That used x2c-TZVPPall on C and H, and the energies' basis on other atoms.", "energies": "Single points on those structures, each with a search for lower electronic states, in x2c-TZVPPall (quadruple zeta from K on) with added diffuse functions, and with no counterpoise correction. Open shells are unrestricted, and so is a singlet where that lowers it. Each species has the spin that is lowest in ωB97M-V, which is the main method. ωB97M(2) is a double hybrid.", "CCSD(T)": "On restricted Hartree–Fock orbitals, in x2c-TZVPPall, plus MP2's change on going to x2c-QZVPPall with added diffuse functions. Hf to Hg instead have cc-pwCVTZ-PP and cc-pwCVQZ-PP, with core potentials. The valence is correlated, with any shells just under it, and the rest is frozen. It isn't extrapolated to a complete basis.", "thermal_terms": "An ideal gas at 1 bar, of rigid rotors with PBE0-D3(BJ)'s unscaled harmonic vibrations. The entropy of modes under about 100 cm⁻¹ is damped by Grimme's formula. Only one conformer counts, so entropies and free energies of floppy molecules are rough. All the methods share these terms, and the spin–orbit shift.", "charges_and_bond_orders": "Intrinsic charges and spin populations come from the DFT code's own form of intrinsic atomic orbitals, and bond orders are Wiberg–Mayer indices in similar orbitals.", "spin_orbit_coupling": "Only degenerate radicals' first-order lowering is counted, from their PBE0 orbitals, or for a free atom from the DFT code's built-in PBE atom."}, "check_against_measurements": "This kind of step is unchecked, as the check had no such case. On 16 measured enthalpies of reductive elimination (of H2, CH4, SiH4 or a halogen, mostly from groups 13 and 14), ωB97M-V is off by a mean of 11 kJ/mol (3.7%), and passes the marks that were set beforehand.", "check_of_the_search": "Of 139 random reactions that were searched again, with 2.5 times the effort and other random starts, 0 of 263 species and 2 of 32 saddles came out over 4 kJ/mol lower. The largest fall in a barrier was 41 kJ/mol (13%). The reaction enthalpies moved by a mean of 0.1 kJ/mol (0.04%). That leaves out 1 whose repeat hadn't ended.", "products_less_reactants": {"enthalpy_at_298_K_kJ_per_mol": {"ωB97M-V": 186.1, "PBE0-D3(BJ)": 205.7, "r²SCAN-D4": 206.4, "ωB97M(2)": 192.3, "CCSD(T)": 190.6}, "agreement": "The 5 values agree on its sign. They span 20 kJ/mol, or 11% of ωB97M-V's.", "its_parts_kJ_per_mol": {"ωB97M-V electronic energy": 202.7, "spin–orbit shift": 0.0, "PBE0-D3(BJ) zero-point energy": -17.4, "heating to 298 K": 0.8}, "PBE0-D3(BJ)_entropy_at_298_K_J_per_mol_K": 146, "ωB97M-V_Gibbs_energy_at_1_bar_kJ_per_mol": {"298 K": 143, "500 K": 111, "700 K": 81}, "D3(BJ)_dispersion's_part_of_PBE0's_value_kJ_per_mol": 10.5}, "barrier": {"path": "One step, in the reactant's spin, in which a hydrogen moves from the ligand's β carbon to the centre, through a four-membered ring. No other mechanism was searched, and one may be faster.", "search": "It's the lowest found in 40 tries with the learned potential OrbMol-v2, refined in PBE0-D3(BJ). It was followed downhill to both sides in PBE0-D3(BJ) too.", "check_against_measurements": "This reaction counts as unchecked, as the check had too few cases like it. A check on 9 measured activation energies (of β-hydride elimination from alkyls of B, Al and Ga, and of the decay of SiH4, Si2H6 and GeH4) missed its marks, as only 5 gave a saddle in PBE0. With ωB97M-V added for such saddles, 9 of the same cases give one, and ωB97M-V is off by a mean of 10 kJ/mol (6.3%), and most on Si2H6, whose saddle lies under its products. Its changes between like molecules are 83% off, and too few are clear for a verdict.", "notes": ["In enthalpy the saddle lies below the separate products, so parting those takes more than this barrier."], "from_the_separate_reactants_to_the_saddle_without_tunnelling": {"enthalpy_at_298_K_kJ_per_mol": {"ωB97M-V": 182.7, "PBE0-D3(BJ)": 195.2, "r²SCAN-D4": 186.8, "ωB97M(2)": 185.4, "CCSD(T)": 183.8}, "agreement": "The 5 values agree on its sign. They span 13 kJ/mol, or 7% of ωB97M-V's.", "its_parts_kJ_per_mol": {"ωB97M-V electronic energy": 196.2, "spin–orbit shift": 0.0, "PBE0-D3(BJ) zero-point energy": -9.5, "heating to 298 K": -4.1}, "PBE0-D3(BJ)_entropy_at_298_K_J_per_mol_K": -37, "ωB97M-V_Gibbs_energy_at_1_bar_kJ_per_mol": {"298 K": 194, "500 K": 198, "700 K": 201}, "D3(BJ)_dispersion's_part_of_PBE0's_value_kJ_per_mol": -3.5}, "saddle_in_PBE0-D3(BJ)": {"imaginary_wavenumber_cm⁻¹": 107, "breaking": [{"bond": "C–H", "length_Å": 2.055, "order": 0.14}, {"bond": "Ti–N", "length_Å": 2.379, "order": 0.25}], "forming": [{"bond": "Ti–H", "length_Å": 1.746, "order": 0.66}], "moving_hydrogen's_intrinsic_charge_e": -0.29, "centre's_intrinsic_charge_e": 1.38, "atoms_Å": "Ti 0.000 0.000 0.000; C -2.640 0.256 0.287; N -2.035 1.176 -0.370; H -2.591 0.267 1.374; H -1.188 -1.187 0.478; H -3.320 -0.474 -0.155; H -2.184 1.087 -1.372; C 2.287 -1.566 1.181; O 1.378 -1.111 0.232; H 2.369 -0.860 2.015; H 1.971 -2.537 1.574; H 3.274 -1.686 0.724; C 0.142 2.538 1.667; O 0.283 1.202 1.303; H -0.024 2.611 2.746; H 1.048 3.103 1.423; H -0.707 2.991 1.146; C 0.982 -0.081 -2.792; O 0.065 0.256 -1.794; H 1.496 0.816 -3.155; H 0.460 -0.539 -3.638; H 1.731 -0.788 -2.420"}}, "rates": {"method": "Transition-state theory for this one path, with no tunnelling or recrossing. It's capped where the step or its reverse would outrun the collisions of hard spheres 5 Å across. It's the forward rate alone, in the high-pressure limit, so a small molecule at a reactor's pressure can be far slower, and a surface far faster. The rates aren't checked against measurements, and an error of 10 kJ/mol changes one 8-fold at 300 °C. The methods share their entropies, whose error can be tenfold too, and isn't in the spread.", "200 °C": {"log10_of_the_rate_per_s": {"ωB97M-V": -8.8, "PBE0-D3(BJ)": -10.2, "r²SCAN-D4": -9.2, "ωB97M(2)": -9.1, "CCSD(T)": -8.9}, "spread_across_methods_in_powers_of_ten": 1.4, "in_ωB97M-V": {"set_by": "the saddle", "ΔH_kJ_per_mol": 182, "log10_of_the_prefactor_of_exp(−ΔH/RT)_per_s": 11.3}}, "300 °C": {"log10_of_the_rate_per_s": {"ωB97M-V": -5.1, "PBE0-D3(BJ)": -6.2, "r²SCAN-D4": -5.4, "ωB97M(2)": -5.3, "CCSD(T)": -5.2}, "spread_across_methods_in_powers_of_ten": 1.1, "in_ωB97M-V": {"set_by": "the saddle", "ΔH_kJ_per_mol": 181, "log10_of_the_prefactor_of_exp(−ΔH/RT)_per_s": 11.5}}, "400 °C": {"log10_of_the_rate_per_s": {"ωB97M-V": -2.4, "PBE0-D3(BJ)": -3.4, "r²SCAN-D4": -2.7, "ωB97M(2)": -2.6, "CCSD(T)": -2.5}, "spread_across_methods_in_powers_of_ten": 1.0, "in_ωB97M-V": {"set_by": "the saddle", "ΔH_kJ_per_mol": 181, "log10_of_the_prefactor_of_exp(−ΔH/RT)_per_s": 11.6}}}, "species": [{"species": "Ti(NHMe)(OMe)3", "name": "trimethoxo(methylamido)titanium", "formula": "C4H13NO3Ti", "spin": "singlet", "starts_relaxed": {"by the learned potential": 32, "by DFT, until clearly higher": 2}, "in_PBE0-D3(BJ)": {"bonds_to_the_centre": [{"ligand": "NHMe", "count": 1, "distances_Å": {"Ti–N": 1.885}, "bond_order": 1.03, "relaxed_force_constant_N_per_m": 331, "ligand's_intrinsic_charge_e": -0.32}, {"ligand": "OMe", "count": 3, "distances_Å": {"Ti–O": 1.795}, "bond_order": 0.95, "relaxed_force_constant_N_per_m": 339, "ligand's_intrinsic_charge_e": -0.39}], "angles_degrees": {"N–Ti–O": [107, 109], "O–Ti–O": [106, 110, 115]}, "centre's_charge_e": {"intrinsic": 1.47, "Bader": 2.27}, "dipole_moment_D": 0.55, "highest_filled_level_eV": -6.52, "orbital_gap_eV": 5.9, "zero_point_energy_kJ_per_mol": 468.0, "entropy_at_298_K_J_per_mol_K": 535, "strongest_harmonic_infrared_bands_[cm⁻¹,km/mol]": [[624, 227], [1170, 247], [1190, 360], [1199, 577], [3002, 423]], "atoms_Å": "Ti 0.000 0.000 0.000; C -2.680 -0.740 1.138; N -1.878 -0.120 0.110; H -3.361 -0.029 1.621; H -2.032 -1.148 1.917; H -3.281 -1.571 0.752; H -2.435 0.234 -0.657; C 1.638 -1.946 1.664; O 0.720 -1.471 0.734; H 2.057 -1.128 2.260; H 1.154 -2.656 2.343; H 2.460 -2.464 1.160; C 0.175 2.498 1.730; O 0.566 1.386 0.994; H 0.620 2.467 2.730; H 0.508 3.418 1.239; H -0.915 2.541 1.839; C 1.276 0.443 -2.791; O 0.414 0.269 -1.718; H 1.909 1.325 -2.645; H 0.701 0.583 -3.712; H 1.923 -0.430 -2.922"}}, {"species": "TiH(OMe)3", "name": "hydridotrimethoxotitanium", "formula": "C3H10O3Ti", "spin": "singlet", "starts_relaxed": {"by the learned potential": 32, "by DFT, until clearly higher": 1}, "in_PBE0-D3(BJ)": {"bonds_to_the_centre": [{"ligand": "H", "count": 1, "distances_Å": {"Ti–H": 1.7}, "bond_order": 0.84, "relaxed_force_constant_N_per_m": 171, "ligand's_intrinsic_charge_e": -0.31}, {"ligand": "OMe", "count": 3, "distances_Å": {"Ti–O": 1.771}, "bond_order": 1.03, "relaxed_force_constant_N_per_m": 388, "ligand's_intrinsic_charge_e": -0.34}], "angles_degrees": {"H–Ti–O": [105], "O–Ti–O": [114]}, "centre's_charge_e": {"intrinsic": 1.35, "Bader": 2.19}, "dipole_moment_D": 2.7, "highest_filled_level_eV": -7.74, "orbital_gap_eV": 7.01, "zero_point_energy_kJ_per_mol": 345.5, "entropy_at_298_K_J_per_mol_K": 454, "strongest_harmonic_infrared_bands_[cm⁻¹,km/mol]": [[696, 357], [1208, 1349], [1744, 318], [3015, 270], [3088, 175]], "atoms_Å": "Ti 0.000 0.000 0.000; H -0.875 -1.439 -0.230; C 0.208 0.537 3.047; O -0.182 0.360 1.725; H 0.088 1.584 3.340; H 1.255 0.252 3.191; H -0.414 -0.078 3.703; C -1.522 2.304 -1.411; O -0.788 1.175 -1.065; H -0.889 3.020 -1.943; H -2.351 2.022 -2.066; H -1.933 2.793 -0.522; C 2.817 -0.372 -1.242; O 1.656 -0.406 -0.479; H 2.678 0.231 -2.144; H 3.640 0.053 -0.660; H 3.095 -1.387 -1.541"}}, {"species": "HN=CH2", "name": "methanimine", "formula": "CH3N", "smiles": "C=N", "spin": "singlet"}], "run_times": ["search over shapes, conformers and spins, with the learned potential OrbMol-v2, 3 runs (5 to 22 atoms): 16 to 157 s each on 4 vCPUs (AMD EPYC).", "PBE0-D3(BJ) relaxations and vibrations, in the DFT code, 2 runs (17 to 22 atoms): 99 to 431 s each on 8 vCPUs (AMD EPYC).", "single points in four functionals, with PBE0's charges and bond orders, in the DFT code, 3 runs (17 to 22 atoms): 61 to 214 s each on 8 vCPUs (AMD EPYC).", "PBE0-D3(BJ) relaxations and vibrations, in the DFT code (5 atoms): 31 s on 4 vCPUs (AMD EPYC).", "single points in four functionals, with PBE0's charges and bond orders, in the DFT code (5 atoms): 21 s on 4 vCPUs (AMD EPYC).", "CCSD(T) in a triple-zeta basis, and MP2 in a quadruple-zeta one, in the DFT code, 2 runs (22 atoms): 627 to 953 s each on 32 vCPUs (AMD EPYC, Intel Xeon).", "CCSD(T) in a triple-zeta basis, and MP2 in a quadruple-zeta one, in the DFT code (17 atoms): 211 s on 16 vCPUs (AMD EPYC).", "CCSD(T) in a triple-zeta basis, and MP2 in a quadruple-zeta one, in the DFT code (5 atoms): 10 s on 4 vCPUs (AMD EPYC).", "search for the saddle point, with the learned potential OrbMol-v2 (22 atoms): 634 s on 4 vCPUs (AMD EPYC).", "PBE0-D3(BJ) saddle search and vibrations, in the DFT code (22 atoms): 780 s on 8 vCPUs (AMD EPYC)."]}